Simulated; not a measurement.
{"material": "amorphous MgSiO₃ on GaAs", "family": "amorphous insulators on silicon, germanium and other cubic channels", "design": {"channel": "GaAs", "host": "Si", "guest": "Mg", "share": 0.5, "nitrogen": 0}, "what": "one periodic stack of amorphous MgSiO₃ and GaAs(001), with two interfaces", "formula": "Ga48Mg31As40O105Si31", "method": "A stack is periodic, with two abrupt interfaces on GaAs(001), and has no native oxide, interlayer, hydrogen or fixed charge. Both of the channel's faces end in Ga. The insulator has just enough extra anions to take the electrons of the faces' cut bonds. The insulator was melted and quenched between the faces by the learned potential PET-MAD, with every mass set to 25 u, under restraints that keep the channel whole, its back bonds free of anions, the anions apart and the film unpolarised. Then r²SCAN relaxed it for up to about eight steps at one k-point, with the channel's inner planes held, and lined up the two sides by the potentials at their atoms. The insulator's edges are medians over 6 cells of the glass alone, which PET-MAD quenched and r²SCAN relaxed. They are from PBE0 with 1/ε∞ of exact exchange, in one snapshot of PET-MAD's zero-point and 300 K vibrations. The channel's edges are HSE06's at r²SCAN's lattice, with the valence edge raised as spin–orbit coupling raises r²SCAN's. The code is our DFT code, but for the channel's lattice and spin–orbit shift and the glass's ε∞, which are VASP's.", "check_against_measurements": {"summary": "This method failed its check, against internal photoemission from one group on 12 channels and photoemission from seven groups on silicon. Between channels, a change in the insulator's conduction edge over the channel's valence edge was 0.68 eV off (root mean square), where 0.5 was allowed and predicting no change gives 0.70. A change of insulator was 0.69 eV off for electrons, against 0.64, and 0.87 for holes, against 0.92. Without silica, both were about twice as far off as predicting no change. Against internal photoemission, the conduction edges of insulators other than silica lay 0.5 eV too low on silicon, on average, and 0.5 eV too high on germanium. Barriers for holes were 0.7 eV too high on average, and Al₂O₃'s and HfO₂'s on silicon 0.9 to 2.3 eV too high. Nine of the alloy channels weren't compared, SiGe among them. The channel's gap, which the barrier for electrons subtracts, is unchecked, as are the density, the permittivity and the bonds.", "properties": {}}, "caveats": ["The potential feels no long-range field, and it sets where the ions near the interface end up, and so the interface's dipole. Melting eight pairs again in r²SCAN moved their mean barriers by up to 0.7 eV, and the standard errors leave that out.", "A stack has a gap if r²SCAN gives it over 0.3 eV at its one k-point. The others are averaged in, and the mean is unsound if they are the majority.", "By our own rule, a cell is partly crystallised if its cations' strongest Bragg peak is over half a perfect crystal's. Glassy ones have 0.15 to 0.4 of it, and some lie between.", "The hybrid's gaps of these glasses can miss those of real films by about 2 eV either way. Silica's is 9.9 eV against a measured 8.9 (Afanas'ev and Stesmans, 2000)."], "this_stack": {"electron_barrier_ev": 2.661, "hole_barrier_ev": 3.967, "r2scan_gap_at_one_k_point_ev": 1.67}, "mean_of_all_stacks": {"electron_barrier_ev": 2.687, "hole_barrier_ev": 3.942, "percent_with_a_gap": 100.0}, "partly_crystallised": false, "strongest_bragg_peak_of_the_cations": 0.165, "mean_atom_of_the_channel_faces": {"bonds_to_insulator_anions": 2.0, "bonds_to_insulator_cations": 0.312, "bonds_along_the_face": 0.0, "share_with_under_four_bonds": 0.062}, "largest_force_left_ev_angstrom": 0.141, "quench_ps": 13.8, "structure_from_learned_potential": {"lattice_angstrom": [[11.336, 0.0, 0.0], [0.0, 11.336, 0.0], [0.0, 0.0, 32.813]], "sites_fractional": [["Ga", 0.0048, 0.0465, 0.4355], ["Ga", 0.2199, 0.25, 0.4374], ["Ga", 0.0115, 0.5374, 0.4381], ["Ga", 0.2485, 0.7454, 0.422], ["Ga", 0.5103, 0.0699, 0.45], ["Ga", 0.7572, 0.2283, 0.4291], ["Ga", 0.5465, 0.5232, 0.4422], ["Ga", 0.7179, 0.7645, 0.4226], ["As", 0.118, 0.3903, 0.3925], ["As", 0.3741, 0.141, 0.3959], ["As", 0.1207, 0.8916, 0.3921], ["As", 0.3912, 0.6166, 0.3916], ["As", 0.6306, 0.376, 0.3942], ["As", 0.8817, 0.1259, 0.3818], ["As", 0.6038, 0.9, 0.3846], ["As", 0.8764, 0.6428, 0.3914], ["Ga", 0.0058, 0.2609, 0.3449], ["Ga", 0.2566, 0.0052, 0.3481], ["Ga", 0.003, 0.7577, 0.3461], ["Ga", 0.2523, 0.5013, 0.3474], ["Ga", 0.4993, 0.255, 0.3481], ["Ga", 0.748, 0.9954, 0.3436], ["Ga", 0.5046, 0.7536, 0.3451], ["Ga", 0.7562, 0.504, 0.3479], ["As", 0.125, 0.125, 0.3023], ["As", 0.375, 0.375, 0.3023], ["As", 0.125, 0.625, 0.3023], ["As", 0.375, 0.875, 0.3023], ["As", 0.625, 0.125, 0.3023], ["As", 0.875, 0.375, 0.3023], ["As", 0.625, 0.625, 0.3023], ["As", 0.875, 0.875, 0.3023], ["Ga", 0.0, 0.0, 0.2591], ["Ga", 0.25, 0.25, 0.2591], ["Ga", 0.0, 0.5, 0.2591], ["Ga", 0.25, 0.75, 0.2591], ["Ga", 0.5, 0.0, 0.2591], ["Ga", 0.75, 0.25, 0.2591], ["Ga", 0.5, 0.5, 0.2591], ["Ga", 0.75, 0.75, 0.2591], ["As", 0.125, 0.375, 0.2159], ["As", 0.375, 0.125, 0.2159], ["As", 0.125, 0.875, 0.2159], ["As", 0.375, 0.625, 0.2159], ["As", 0.625, 0.375, 0.2159], ["As", 0.875, 0.125, 0.2159], ["As", 0.625, 0.875, 0.2159], ["As", 0.875, 0.625, 0.2159], ["Ga", 0.0, 0.25, 0.1727], ["Ga", 0.25, 0.0, 0.1727], ["Ga", 0.0, 0.75, 0.1727], ["Ga", 0.25, 0.5, 0.1727], ["Ga", 0.5, 0.25, 0.1727], ["Ga", 0.75, 0.0, 0.1727], ["Ga", 0.5, 0.75, 0.1727], ["Ga", 0.75, 0.5, 0.1727], ["As", 0.125, 0.125, 0.1296], ["As", 0.375, 0.375, 0.1296], ["As", 0.125, 0.625, 0.1296], ["As", 0.375, 0.875, 0.1296], ["As", 0.625, 0.125, 0.1296], ["As", 0.875, 0.375, 0.1296], ["As", 0.625, 0.625, 0.1296], ["As", 0.875, 0.875, 0.1296], ["Ga", 0.0062, 0.9883, 0.0863], ["Ga", 0.2574, 0.2418, 0.0894], ["Ga", 0.9937, 0.5046, 0.0866], ["Ga", 0.2505, 0.7489, 0.0875], ["Ga", 0.5061, 0.9967, 0.0865], ["Ga", 0.7517, 0.2422, 0.0862], ["Ga", 0.5056, 0.5012, 0.087], ["Ga", 0.753, 0.7434, 0.0817], ["As", 0.1297, 0.3715, 0.0528], ["As", 0.3786, 0.1204, 0.0453], ["As", 0.1231, 0.8567, 0.041], ["As", 0.3788, 0.6287, 0.0454], ["As", 0.6283, 0.372, 0.0437], ["As", 0.8741, 0.1017, 0.043], ["As", 0.6197, 0.8717, 0.0391], ["As", 0.8864, 0.6168, 0.0335], ["Ga", 0.9981, 0.2514, 0.0159], ["Ga", 0.2531, 0.9899, 0.0055], ["Ga", 0.0557, 0.6998, 0.988], ["Ga", 0.2524, 0.4922, 0.0102], ["Ga", 0.4668, 0.2793, 0.0062], ["Ga", 0.7633, 0.9703, 0.9945], ["Ga", 0.4551, 0.7818, 0.999], ["Ga", 0.7859, 0.4464, 0.9987], ["Si", 0.8034, 0.454, 0.6578], ["O", 0.0432, 0.6822, 0.5813], ["Si", 0.3958, 0.8849, 0.5072], ["O", 0.2853, 0.8047, 0.4842], ["Mg", 0.8153, 0.5354, 0.7651], ["Mg", 0.1786, 0.6127, 0.9131], ["O", 0.1624, 0.101, 0.9773], ["O", 0.1757, 0.4586, 0.7024], ["Mg", 0.1413, 0.7158, 0.8203], ["O", 0.6188, 0.6625, 0.4516], ["O", 0.7129, 0.0175, 0.5262], ["Mg", 0.079, 0.7469, 0.6443], ["O", 0.9886, 0.4405, 0.8978], ["O", 0.7105, 0.0653, 0.9527], ["Si", 0.7582, 0.7689, 0.9333], ["O", 0.1078, 0.1467, 0.4602], ["O", 0.4744, 0.4098, 0.8052], ["Si", 0.7243, 0.0438, 0.7167], ["Si", 0.9157, 0.1154, 0.8845], ["Si", 0.0268, 0.3544, 0.7829], ["O", 0.3797, 0.2023, 0.7251], ["O", 0.3385, 0.003, 0.5281], ["O", 0.2396, 0.028, 0.8267], ["O", 0.7668, 0.0438, 0.6702], ["Mg", 0.0973, 0.2354, 0.5144], ["O", 0.6496, 0.5659, 0.7885], ["O", 0.523, 0.066, 0.568], ["Si", 0.4214, 0.12, 0.5392], ["Si", 0.0091, 0.8111, 0.5581], ["Mg", 0.5689, 0.9348, 0.831], ["O", 0.1471, 0.6454, 0.4577], ["O", 0.5774, 0.6126, 0.8814], ["Mg", 0.1508, 0.3666, 0.877], ["O", 0.2901, 0.4617, 0.8911], ["O", 0.4622, 0.7162, 0.9459], ["Si", 0.7617, 0.2507, 0.7718], ["O", 0.6827, 0.6596, 0.9537], ["Si", 0.5794, 0.5486, 0.6224], ["O", 0.5762, 0.0475, 0.7191], ["O", 0.6829, 0.8126, 0.81], ["O", 0.1965, 0.6021, 0.7687], ["O", 0.0716, 0.8659, 0.8451], ["O", 0.1207, 0.2218, 0.6955], ["O", 0.6948, 0.1824, 0.8059], ["Mg", 0.6201, 0.7597, 0.5026], ["O", 0.6809, 0.0862, 0.4518], ["Si", 0.1758, 0.7175, 0.5002], ["O", 0.4724, 0.1711, 0.4949], ["O", 0.38, 0.7453, 0.7105], ["O", 0.8453, 0.2891, 0.4691], ["O", 0.2389, 0.0408, 0.6202], ["O", 0.8423, 0.9935, 0.891], ["O", 0.9139, 0.3492, 0.9837], ["O", 0.6783, 0.9259, 0.5992], ["Mg", 0.5205, 0.6424, 0.7099], ["O", 0.0042, 0.4785, 0.7547], ["O", 0.9959, 0.1544, 0.9252], ["Mg", 0.889, 0.6937, 0.6992], ["O", 0.6794, 0.6372, 0.5363], ["O", 0.6358, 0.6793, 0.6182], ["O", 0.284, 0.8075, 0.8061], ["Si", 0.4686, 0.129, 0.6971], ["Mg", 0.4595, 0.4859, 0.8597], ["Mg", 0.4013, 0.3369, 0.508], ["Si", 0.1395, 0.1262, 0.93], ["O", 0.8262, 0.5311, 0.6989], ["O", 0.9038, 0.7803, 0.6489], ["O", 0.1365, 0.2732, 0.7755], ["O", 0.9941, 0.0591, 0.6276], ["Si", 0.1243, 0.9947, 0.8542], ["Mg", 0.2324, 0.2974, 0.5933], ["O", 0.9012, 0.016, 0.4764], ["O", 0.831, 0.7139, 0.7548], ["O", 0.338, 0.3696, 0.9893], ["Mg", 0.9715, 0.2045, 0.6604], ["O", 0.5363, 0.2227, 0.6682], ["O", 0.3979, 0.6218, 0.8244], ["O", 0.2435, 0.3213, 0.4865], ["O", 0.0662, 0.7445, 0.936], ["Mg", 0.3659, 0.8399, 0.9175], ["Mg", 0.3416, 0.3434, 0.9313], ["O", 0.8328, 0.3133, 0.6596], ["O", 0.8935, 0.3027, 0.7826], ["O", 0.8641, 0.5177, 0.6177], ["O", 0.3634, 0.2389, 0.5578], ["Si", 0.3053, 0.9476, 0.7919], ["O", 0.4515, 0.8445, 0.8628], ["Si", 0.5916, 0.3723, 0.9311], ["Mg", 0.2161, 0.1601, 0.74], ["Mg", 0.4798, 0.8903, 0.7279], ["Si", 0.3086, 0.9405, 0.6459], ["O", 0.2313, 0.6471, 0.5381], ["O", 0.8743, 0.8277, 0.5676], ["O", 0.4639, 0.5624, 0.6527], ["Si", 0.3656, 0.7454, 0.8443], ["O", 0.6589, 0.8643, 0.9167], ["O", 0.0931, 0.9144, 0.5773], ["O", 0.3974, 0.8477, 0.6238], ["Mg", 0.8442, 0.9418, 0.6271], ["O", 0.6112, 0.7746, 0.7316], ["O", 0.4784, 0.806, 0.5365], ["O", 0.1254, 0.163, 0.5685], ["Si", 0.7632, 0.993, 0.4817], ["O", 0.1696, 0.0083, 0.9022], ["Mg", 0.9837, 0.4114, 0.59], ["Si", 0.6667, 0.0454, 0.5722], ["O", 0.6182, 0.054, 0.8746], ["O", 0.9607, 0.3334, 0.5367], ["Si", 0.5611, 0.6233, 0.9297], ["Si", 0.9704, 0.5112, 0.8548], ["O", 0.5189, 0.4922, 0.945], ["O", 0.0185, 0.0939, 0.8501], ["O", 0.8513, 0.5383, 0.8307], ["Mg", 0.8123, 0.6909, 0.6017], ["O", 0.4804, 0.9214, 0.4698], ["Si", 0.7217, 0.8046, 0.7621], ["Si", 0.8679, 0.3866, 0.5039], ["O", 0.7796, 0.1682, 0.7321], ["Mg", 0.353, 0.5229, 0.7784], ["O", 0.7264, 0.3942, 0.9459], ["Mg", 0.4442, 0.3762, 0.6801], ["Si", 0.111, 0.5539, 0.7319], ["Si", 0.7027, 0.9995, 0.9091], ["O", 0.2324, 0.9643, 0.75], ["O", 0.3533, 0.8952, 0.9746], ["O", 0.2083, 0.2401, 0.9127], ["O", 0.5109, 0.2674, 0.9512], ["O", 0.5764, 0.3537, 0.8828], ["O", 0.4861, 0.4868, 0.734], ["O", 0.3946, 0.01, 0.6797], ["Mg", 0.7004, 0.2038, 0.6461], ["O", 0.1506, 0.4595, 0.5748], ["O", 0.6576, 0.4555, 0.6498], ["O", 0.5592, 0.4832, 0.578], ["Mg", 0.6612, 0.2178, 0.8597], ["O", 0.0541, 0.6277, 0.86], ["O", 0.2709, 0.7307, 0.8814], ["O", 0.8272, 0.225, 0.8814], ["Mg", 0.9816, 0.7774, 0.8875], ["O", 0.059, 0.7908, 0.5118], ["O", 0.9308, 0.5034, 0.4838], ["O", 0.7639, 0.937, 0.7461], ["O", 0.8326, 0.8393, 0.9681], ["O", 0.4453, 0.9581, 0.7856], ["Mg", 0.7108, 0.6537, 0.8418], ["O", 0.0543, 0.4149, 0.828], ["O", 0.2058, 0.8562, 0.6662], ["O", 0.1664, 0.5773, 0.9741], ["Mg", 0.3486, 0.6993, 0.6517], ["Mg", 0.5447, 0.821, 0.5937], ["O", 0.736, 0.8549, 0.4715], ["O", 0.2158, 0.6396, 0.6234], ["Si", 0.1076, 0.0481, 0.5974], ["Si", 0.5751, 0.4527, 0.7737], ["O", 0.7322, 0.1531, 0.5923], ["O", 0.0721, 0.6742, 0.7074], ["O", 0.2947, 0.3354, 0.6502], ["Mg", 0.2195, 0.802, 0.7225], ["O", 0.5265, 0.469, 0.4981], ["Si", 0.6308, 0.506, 0.5342], ["O", 0.6839, 0.3675, 0.7575], ["O", 0.7418, 0.4173, 0.5265], ["Si", 0.1666, 0.34, 0.6721], ["Mg", 0.8824, 0.332, 0.9253], ["O", 0.0686, 0.3394, 0.6357], ["Si", 0.1672, 0.5981, 0.5799], ["O", 0.8224, 0.7216, 0.8927]]}, "structure_after_r2scan": {"lattice_angstrom": [[11.336, 0.0, 0.0], [0.0, 11.336, 0.0], [0.0, 0.0, 32.813]], "sites_fractional": [["Ga", 0.0045, 0.0435, 0.4346], ["Ga", 0.2199, 0.2483, 0.4362], ["Ga", 0.0128, 0.5348, 0.4367], ["Ga", 0.2488, 0.7435, 0.4207], ["Ga", 0.5116, 0.066, 0.4489], ["Ga", 0.7562, 0.2268, 0.4274], ["Ga", 0.5429, 0.5237, 0.4399], ["Ga", 0.7192, 0.7635, 0.4212], ["As", 0.1168, 0.3881, 0.3917], ["As", 0.3745, 0.1401, 0.3956], ["As", 0.121, 0.8895, 0.3919], ["As", 0.39, 0.6162, 0.3903], ["As", 0.6296, 0.3744, 0.3934], ["As", 0.881, 0.1232, 0.381], ["As", 0.6028, 0.8991, 0.3838], ["As", 0.8766, 0.6411, 0.391], ["Ga", 0.0048, 0.2591, 0.3446], ["Ga", 0.2569, 0.0056, 0.3482], ["Ga", 0.0029, 0.7568, 0.3458], ["Ga", 0.2507, 0.4995, 0.3469], ["Ga", 0.4992, 0.2542, 0.3477], ["Ga", 0.7471, 0.9945, 0.3431], ["Ga", 0.5041, 0.7532, 0.3445], ["Ga", 0.7556, 0.503, 0.3478], ["As", 0.125, 0.125, 0.3023], ["As", 0.375, 0.375, 0.3023], ["As", 0.125, 0.625, 0.3023], ["As", 0.375, 0.875, 0.3023], ["As", 0.625, 0.125, 0.3023], ["As", 0.875, 0.375, 0.3023], ["As", 0.625, 0.625, 0.3023], ["As", 0.875, 0.875, 0.3023], ["Ga", 0.0, 0.0, 0.2591], ["Ga", 0.25, 0.25, 0.2591], ["Ga", 0.0, 0.5, 0.2591], ["Ga", 0.25, 0.75, 0.2591], ["Ga", 0.5, 0.0, 0.2591], ["Ga", 0.75, 0.25, 0.2591], ["Ga", 0.5, 0.5, 0.2591], ["Ga", 0.75, 0.75, 0.2591], ["As", 0.125, 0.375, 0.2159], ["As", 0.375, 0.125, 0.2159], ["As", 0.125, 0.875, 0.2159], ["As", 0.375, 0.625, 0.2159], ["As", 0.625, 0.375, 0.2159], ["As", 0.875, 0.125, 0.2159], ["As", 0.625, 0.875, 0.2159], ["As", 0.875, 0.625, 0.2159], ["Ga", 0.0, 0.25, 0.1727], ["Ga", 0.25, 0.0, 0.1727], ["Ga", 0.0, 0.75, 0.1727], ["Ga", 0.25, 0.5, 0.1727], ["Ga", 0.5, 0.25, 0.1727], ["Ga", 0.75, 0.0, 0.1727], ["Ga", 0.5, 0.75, 0.1727], ["Ga", 0.75, 0.5, 0.1727], ["As", 0.125, 0.125, 0.1296], ["As", 0.375, 0.375, 0.1296], ["As", 0.125, 0.625, 0.1296], ["As", 0.375, 0.875, 0.1296], ["As", 0.625, 0.125, 0.1296], ["As", 0.875, 0.375, 0.1296], ["As", 0.625, 0.625, 0.1296], ["As", 0.875, 0.875, 0.1296], ["Ga", 0.0067, 0.9876, 0.0855], ["Ga", 0.2576, 0.2407, 0.0891], ["Ga", 0.9934, 0.5044, 0.0862], ["Ga", 0.2501, 0.7491, 0.0869], ["Ga", 0.5064, 0.9957, 0.0859], ["Ga", 0.7523, 0.2414, 0.0857], ["Ga", 0.5065, 0.5003, 0.0867], ["Ga", 0.7543, 0.7421, 0.0813], ["As", 0.1285, 0.3697, 0.0524], ["As", 0.3777, 0.1186, 0.0443], ["As", 0.1224, 0.8549, 0.0396], ["As", 0.3792, 0.6268, 0.0451], ["As", 0.6268, 0.3696, 0.0428], ["As", 0.8732, 0.1006, 0.0416], ["As", 0.6208, 0.8692, 0.0386], ["As", 0.8856, 0.6149, 0.0325], ["Ga", 0.9937, 0.2541, 0.0152], ["Ga", 0.2551, 0.9861, 0.0038], ["Ga", 0.0558, 0.6959, 0.9867], ["Ga", 0.2526, 0.4895, 0.0101], ["Ga", 0.4653, 0.2767, 0.0049], ["Ga", 0.7626, 0.9679, 0.9932], ["Ga", 0.4578, 0.7778, 0.9985], ["Ga", 0.7814, 0.4457, 0.9971], ["Si", 0.8053, 0.4431, 0.6559], ["O", 0.044, 0.6761, 0.5796], ["Si", 0.3945, 0.882, 0.5061], ["O", 0.284, 0.8025, 0.4835], ["Mg", 0.8195, 0.5248, 0.7647], ["Mg", 0.1845, 0.6092, 0.9129], ["O", 0.1665, 0.0904, 0.9731], ["O", 0.1746, 0.4458, 0.7009], ["Mg", 0.1319, 0.7137, 0.8145], ["O", 0.6194, 0.6609, 0.4492], ["O", 0.7107, 0.0133, 0.5251], ["Mg", 0.0792, 0.7349, 0.6428], ["O", 0.9877, 0.4387, 0.8965], ["O", 0.7061, 0.0615, 0.9516], ["Si", 0.7612, 0.766, 0.9318], ["O", 0.1088, 0.1437, 0.4582], ["O", 0.462, 0.4089, 0.8018], ["Si", 0.7292, 0.0334, 0.7149], ["Si", 0.9123, 0.1132, 0.8823], ["Si", 0.0116, 0.3484, 0.7808], ["O", 0.3764, 0.1798, 0.726], ["O", 0.3385, 0.0005, 0.5269], ["O", 0.2305, 0.0263, 0.8207], ["O", 0.7722, 0.0376, 0.6685], ["Mg", 0.0968, 0.2296, 0.5125], ["O", 0.6528, 0.5405, 0.7839], ["O", 0.5226, 0.0619, 0.5673], ["Si", 0.4223, 0.1167, 0.5381], ["Si", 0.0115, 0.8054, 0.5561], ["Mg", 0.5689, 0.9312, 0.8282], ["O", 0.1506, 0.641, 0.4556], ["O", 0.5785, 0.6087, 0.8797], ["Mg", 0.1484, 0.3633, 0.8759], ["O", 0.287, 0.4589, 0.8902], ["O", 0.4686, 0.7126, 0.9456], ["Si", 0.7495, 0.2414, 0.7691], ["O", 0.6883, 0.6533, 0.9514], ["Si", 0.5842, 0.5399, 0.6193], ["O", 0.5811, 0.0367, 0.7178], ["O", 0.6816, 0.8039, 0.8072], ["O", 0.1963, 0.6046, 0.7639], ["O", 0.0663, 0.8616, 0.8413], ["O", 0.1256, 0.2084, 0.692], ["O", 0.6962, 0.1705, 0.8056], ["Mg", 0.6185, 0.7601, 0.4998], ["O", 0.6817, 0.0855, 0.451], ["Si", 0.1764, 0.7118, 0.4985], ["O", 0.4735, 0.1668, 0.4938], ["O", 0.3833, 0.7308, 0.7083], ["O", 0.849, 0.2921, 0.4651], ["O", 0.2433, 0.0293, 0.6181], ["O", 0.8381, 0.9926, 0.8896], ["O", 0.9116, 0.3513, 0.9825], ["O", 0.6794, 0.921, 0.5979], ["Mg", 0.527, 0.6323, 0.7058], ["O", 0.0055, 0.4761, 0.7535], ["O", 0.9956, 0.1508, 0.9223], ["Mg", 0.8872, 0.6828, 0.6971], ["O", 0.6776, 0.6369, 0.5337], ["O", 0.6424, 0.6698, 0.6165], ["O", 0.2791, 0.8029, 0.8071], ["Si", 0.469, 0.1166, 0.697], ["Mg", 0.4565, 0.4829, 0.8571], ["Mg", 0.4029, 0.3331, 0.5064], ["Si", 0.1391, 0.1199, 0.9266], ["O", 0.8244, 0.5201, 0.6972], ["O", 0.9046, 0.7709, 0.6472], ["O", 0.1055, 0.2519, 0.7716], ["O", 0.999, 0.0479, 0.6249], ["Si", 0.1173, 0.992, 0.8496], ["Mg", 0.2327, 0.2912, 0.5912], ["O", 0.9015, 0.0183, 0.4763], ["O", 0.8329, 0.7023, 0.7535], ["O", 0.3361, 0.3663, 0.9884], ["Mg", 0.9744, 0.192, 0.6583], ["O", 0.5344, 0.212, 0.6678], ["O", 0.3967, 0.6216, 0.8236], ["O", 0.2442, 0.3172, 0.4855], ["O", 0.066, 0.7372, 0.9344], ["Mg", 0.3789, 0.8387, 0.9171], ["Mg", 0.3383, 0.339, 0.9303], ["O", 0.8357, 0.3029, 0.6583], ["O", 0.8677, 0.3252, 0.7785], ["O", 0.8673, 0.5075, 0.6163], ["O", 0.3657, 0.2362, 0.5565], ["Si", 0.3011, 0.9384, 0.789], ["O", 0.4526, 0.8438, 0.8607], ["Si", 0.5883, 0.3683, 0.9293], ["Mg", 0.2089, 0.1475, 0.7391], ["Mg", 0.4806, 0.8784, 0.7258], ["Si", 0.313, 0.9288, 0.6437], ["O", 0.2313, 0.6405, 0.5363], ["O", 0.8778, 0.8241, 0.567], ["O", 0.4677, 0.5529, 0.6488], ["Si", 0.3633, 0.7436, 0.8447], ["O", 0.6592, 0.8593, 0.9156], ["O", 0.0994, 0.9085, 0.5726], ["O", 0.4016, 0.8359, 0.6215], ["Mg", 0.8476, 0.9326, 0.6247], ["O", 0.6146, 0.764, 0.7289], ["O", 0.4776, 0.8018, 0.5349], ["O", 0.1288, 0.1554, 0.5665], ["Si", 0.7638, 0.9921, 0.4808], ["O", 0.1649, 0.0053, 0.897], ["Mg", 0.9839, 0.4, 0.588], ["Si", 0.666, 0.0412, 0.5712], ["O", 0.6137, 0.049, 0.8737], ["O", 0.9589, 0.3263, 0.5344], ["Si", 0.5646, 0.6188, 0.9282], ["Si", 0.9705, 0.5073, 0.8532], ["O", 0.5186, 0.4892, 0.9435], ["O", 0.0105, 0.0903, 0.8464], ["O", 0.8516, 0.5391, 0.8298], ["Mg", 0.8184, 0.682, 0.5998], ["O", 0.4796, 0.9174, 0.4686], ["Si", 0.7243, 0.7941, 0.7599], ["Si", 0.8699, 0.385, 0.5015], ["O", 0.7876, 0.1543, 0.7325], ["Mg", 0.3565, 0.535, 0.7746], ["O", 0.7232, 0.389, 0.9443], ["Mg", 0.4486, 0.3698, 0.6763], ["Si", 0.111, 0.5453, 0.7287], ["Si", 0.6996, 0.9957, 0.9079], ["O", 0.2288, 0.9457, 0.7468], ["O", 0.3592, 0.8927, 0.9741], ["O", 0.2079, 0.2352, 0.9102], ["O", 0.5074, 0.2642, 0.9496], ["O", 0.5719, 0.35, 0.881], ["O", 0.4807, 0.4803, 0.7297], ["O", 0.4, 0.9953, 0.6779], ["Mg", 0.6996, 0.1962, 0.6451], ["O", 0.1485, 0.4514, 0.5718], ["O", 0.6598, 0.4437, 0.6466], ["O", 0.5624, 0.4775, 0.5748], ["Mg", 0.6581, 0.2129, 0.8587], ["O", 0.0589, 0.6211, 0.8565], ["O", 0.2775, 0.7288, 0.8838], ["O", 0.8248, 0.224, 0.8798], ["Mg", 0.9864, 0.7706, 0.8854], ["O", 0.0563, 0.7804, 0.5095], ["O", 0.9361, 0.5026, 0.4833], ["O", 0.7706, 0.9237, 0.7429], ["O", 0.8331, 0.8376, 0.9668], ["O", 0.4415, 0.9478, 0.7827], ["Mg", 0.7131, 0.6505, 0.8413], ["O", 0.046, 0.4036, 0.8261], ["O", 0.2102, 0.8426, 0.6632], ["O", 0.1683, 0.5755, 0.9739], ["Mg", 0.3501, 0.688, 0.649], ["Mg", 0.5489, 0.8122, 0.5914], ["O", 0.7379, 0.8543, 0.4697], ["O", 0.2164, 0.6273, 0.6213], ["Si", 0.1129, 0.0392, 0.5948], ["Si", 0.5657, 0.4362, 0.7693], ["O", 0.7315, 0.1496, 0.591], ["O", 0.0698, 0.6613, 0.7027], ["O", 0.2976, 0.3278, 0.6481], ["Mg", 0.222, 0.7872, 0.7195], ["O", 0.5264, 0.4674, 0.4957], ["Si", 0.6315, 0.5048, 0.5309], ["O", 0.6499, 0.3323, 0.7508], ["O", 0.7431, 0.4173, 0.523], ["Si", 0.1693, 0.3286, 0.6699], ["Mg", 0.8799, 0.3303, 0.924], ["O", 0.0718, 0.3289, 0.6332], ["Si", 0.1664, 0.5895, 0.5777], ["O", 0.8254, 0.7205, 0.891]]}, "definitions": "The barrier for holes is the channel's valence edge less the insulator's, and that for electrons is the insulator's conduction edge less the channel's. By our own rule, the glass's valence edge passes over one filled level for every 20 anions, which in oxides usually puts it 0.2 to 0.7 eV under the highest, and with nitrogen can put it further. Its conduction edge passes over up to as many empty levels that are spread over fewer than ten atoms.", "run_times": ["r²SCAN and HSE06 on the channel's crystal in our DFT code (8 atoms): 46 s on 16 vCPUs (Intel Xeon).", "melt, quench and vibrations of the glass with PET-MAD, 6 runs (120 atoms): 3,242 to 4,259 s each on 4 vCPUs (AMD EPYC).", "r²SCAN relaxation of the glass in our DFT code, 6 runs (120 atoms): 161 to 710 s each on 16 vCPUs (Intel Xeon).", "levels of the glass in our DFT code, once with HSE06 and twice with dielectric-dependent PBE0, 6 runs (120 atoms): 285 to 844 s each on 16 vCPUs (AMD EPYC, Intel Xeon).", "melt and quench of the insulator on the channel with PET-MAD, 10 runs (255 atoms): 648 to 1,406 s each on 16 vCPUs (AMD EPYC, Intel Xeon).", "r²SCAN relaxation of the stack in our DFT code, 10 runs (255 atoms): 219 to 550 s each on 16 vCPUs (AMD EPYC, Intel Xeon)."]}